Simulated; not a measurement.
{"formula": "Sr2CaInO", "space_group": "P4/mmm", "property": "electric field gradients and quadrupole couplings", "method": {"name": "r²SCAN+rVV10", "program": "dft", "known_error": "In our tests on 74 crystals, 83 quadrupole couplings of various elements lay typically 10% from the measured ones, and within 25% four times in five, though small ones can be far off."}, "notes": ["The gradients are for atoms at rest. Vzz is the tensor's principal value of largest size. A coupling is the size of eQVzz/h, for the isotope's tabulated quadrupole moment Q (Stone, IAEA, INDC(NDS)-0833, 2021).", "Spin–orbit coupling is left out, which can move the gradients at and beside In. In our tests it moved some heavy elements' by next to nothing, and Bi's in Bi₂Se₃ by over half."], "caution": "Some of these results are doubtful; see the notes after them.", "values": {"sites": {"Sr": {"Vzz_1e21_V_per_m2": -3.06, "asymmetry": 0.02, "isotope": "87Sr", "quadrupole_coupling_size_MHz": 22.5, "highest_NQR_line_MHz": 3.76}, "Ca": {"Vzz_1e21_V_per_m2": -6.66, "asymmetry": 0.0, "isotope": "43Ca", "quadrupole_coupling_size_MHz": 6.57, "highest_NQR_line_MHz": 1.41}, "In": {"Vzz_1e21_V_per_m2": 13.4, "asymmetry": 0.0, "Vzz_axis": "along c", "isotope": "115In", "quadrupole_coupling_size_MHz": 250, "highest_NQR_line_MHz": 41.7}, "O": {"Vzz_1e21_V_per_m2": -1.1, "asymmetry": 0.0, "isotope": "17O", "quadrupole_coupling_size_MHz": 0.679, "highest_NQR_line_MHz": 0.204}}}, "structure": {"cell": {"a": 5.282, "c": 4.681}, "sites": [["Sr", "2e", 0, 0.5, 0.5], ["Ca", "1a", 0, 0, 0], ["In", "1c", 0.5, 0.5, 0], ["O", "1b", 0, 0, 0.5]], "relaxed_in": "r²SCAN+rVV10", "starting_structure": "a calculated one from the Alexandria database"}, "ground_state": {"method": "r²SCAN+rVV10", "program": "dft", "energy_above_hull_meV_per_atom": 43, "magnetic_order": "none"}, "notes_on_the_results": {"notes": ["By Löwdin's projections, In's p orbital along the axis of Vzz holds 0.73 electrons, and the two across it 0.94 each on average. These counts move charge from anions to cations, so they compare only between sites with like neighbours, and to about 0.03 electron. In our tests such counts followed large changes of a gradient, but not always those of about 10%.", "At Sr, Ca and O, a coarser mesh of k-points may change the gradient by up to a quarter, or by 0.04 × 10²¹ V/m² where it is small."]}, "run_times": {"this_property": ["r²SCAN+rVV10 single point with electric field gradients (5 atoms, 2,904 k-points): 9 s on 16 vCPUs (AMD EPYC).", "r²SCAN+rVV10 single point with electric field gradients (5 atoms, 1,400 k-points): 16 s on 4 vCPUs (AMD EPYC).", "r²SCAN+rVV10 single point (5 atoms, 686 k-points): 15 s on 4 vCPUs (AMD EPYC).", "Together these used 4.5 vCPU-minutes."]}}